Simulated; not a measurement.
{"formula": "Sc2CrRu5B2", "space_group": "P4/mbm", "property": "plasma frequency and Fermi velocity", "method": {"name": "r²SCAN", "program": "The DFT code and BoltzTraP2 26.3.1", "known_error": "In our tests on 28 metals, its plasma frequencies missed the measured ones by 13% in the median and were mostly too high, most of all in the magnets Fe and FeSn, at 1.7 and 2.6 times the measured."}, "notes": ["BoltzTraP2 interpolated the bands from 1380 irreducible k-points. The sums over the Fermi surface are at 300 K, without spin–orbit coupling. The plasma frequency is Drude's, unscreened. All electrons are taken to have one mean free path λ, which isn't calculated. Correlations that make electrons heavier are left out."], "values": {"plasma_frequency_eV": 3.44, "rms_fermi_velocity_1e5_m_per_s": 3.05, "resistivity_times_mean_free_path_1e-16_ohm_m2": 13.7, "lowest_plasma_frequency_eV": 2.39, "highest_plasma_frequency_eV": 4.9, "resistivity_times_mean_free_path_along_best_axis_1e-16_ohm_m2": 7.15, "resistivity_times_mean_free_path_along_worst_axis_1e-16_ohm_m2": 25.3}, "structure": {"cell": {"a": 9.265, "c": 2.989}, "sites": [["Sc", "4g", 0.1742, 0.6742, 0], ["Cr", "2a", 0, 0, 0], ["Ru", "2c", 0, 0.5, 0.5], ["Ru", "8j", 0.0702, 0.2102, 0.5], ["B", "4g", 0.3765, 0.8765, 0]], "relaxed_in": "r²SCAN", "starting_structure": "a calculated one from the Alexandria database"}, "ground_state": {"method": "r²SCAN", "program": "dft", "energy_above_hull_meV_per_atom": 0, "magnetic_order": "none"}, "notes_on_the_results": {"notes": ["The plasma frequency is 2.39 eV in the ab plane and 4.90 along c, with a root mean square of 3.44. On their own k-mesh, these sums have 0.63 states per eV and atom at the Fermi level.", "The resistivity times λ is 25.3 × 10⁻¹⁶ Ω m² in the ab plane and 7.15 along c, with a harmonic mean of 13.7."]}, "run_times": {"this_property": ["r²SCAN single point with band energies, 10 runs (20 atoms, 162 k-points): from 12 s (bands at 45 k-points) to 60 s (bands at 690 k-points) on 16 vCPUs (AMD EPYC), summing to 6.1 min.", "BoltzTraP2, band interpolation and Boltzmann transport, 5 runs (20 atoms, 17 bands): from 5 s (45 irreducible k-points) to 30 s (1,380 irreducible k-points) on 4 vCPUs (AMD EPYC), summing to 54 s.", "Together these used 1.7 vCPU-hours."]}}